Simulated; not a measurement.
{"formula": "Zr9Mo4Ni", "space_group": "P6_3/mmc", "property": "vacancy", "of": {"defect": "Zr vacancy", "site": ["Zr", "12k", 0.1996, 0.3992, 0.0574], "ends_as": "Ni on Zr's site beside a vacancy of Ni", "charge": 0}, "method": {"name": "r²SCAN supercell, relaxed in a fixed cell", "program": "dft", "known_error": "In 25 pure metals the vacancy's energy was 0.3 eV from the measured one on average and up to 1.1 eV off; no alloy or metallic compound was checked, and of magnetic compounds only two oxides, whose O vacancies were 0.3 and 0.9 eV too high."}, "notes": ["It is in a supercell of 84 atoms that repeats every 12.2 Å.", "In the compound the chemical potential of Zr is at most its element's, and wherever it is lower, the vacancy costs less by as much.", "An element's sites are numbered in the order in which the structure lists them."], "values": {"formation_energy_with_its_atom_put_in_its_element_eV": 2.79, "the_same_with_no_atom_moved_eV": 3.85, "element_as": "ω-Zr (space group P6/mmm, lower in r²SCAN than its usual form)", "change_of_net_moment_muB": 0.0}, "structure": {"cell": {"a": 8.804, "c": 8.421}, "sites": [["Zr", "6h", 0.5424, 0.0848, 0.25], ["Zr", "12k", 0.1996, 0.3992, 0.0574], ["Mo", "2a", 0, 0, 0], ["Mo", "6h", 0.8901, 0.7802, 0.25], ["Ni", "2c", "1/3", "2/3", 0.25]], "relaxed_in": "r²SCAN", "starting_structure": "a calculated one from the Materials Project"}, "ground_state": {"method": "r²SCAN", "program": "dft", "energy_above_hull_meV_per_atom": 0, "magnetic_order": "none"}, "notes_on_the_results": {"notes": ["Of the sites that DFT relaxed, the cheapest is Zr2.", "Relaxing moves the nearest atoms: 1 Ni by 2.24 Å inwards; 4 Mo by 0.01 Å inwards on average. One Ni atom moves into the empty site and leaves its own, so the defect is an antisite beside a vacancy of Ni. The distances that shorten by 0.4 Å or more, to under 3.6 Å, are 2 Mo–Ni from 5.46 to 2.72 Å, 2 Ni–Zr from 5.13 to 2.96 Å, 2 Mo–Ni from 4.49 to 2.85 Å and 2 Ni–Zr from 4.62 to 3.21 Å.", "A learned potential (PET-OMat) gave DFT its first guesses. It also pushed the atoms around this vacancy to look for other minima, and the lowest that it reached in that way led DFT to the form that counts. Such a search can miss a still lower one. Also relaxed: Zr1, 0.37 eV higher (its largest move is Ni's 0.13 Å); Zr2 from its first guess, 0.92 eV higher (its largest move is Ni's 0.15 Å)."]}, "run_times": {"this_property": ["The learned potential PET-OMat, relaxations of a supercell with a vacancy (83 atoms, 2 defect positions): 29 s on 16 vCPUs (Intel Xeon).", "r²SCAN relaxation in a fixed cell, 4 runs (3×3×3 k-mesh): from 47 min (83 atoms, 7 steps) to 79 min (84 atoms, 4 steps) on 16 vCPUs (AMD EPYC), summing to 4.3 h.", "r²SCAN single point, 9 runs: from 63 s (28 atoms, 324 k-points) to 3.7 h (83 atoms, 3×3×3 k-mesh, spin-polarised) on 16 vCPUs, summing to 8.6 h.", "r²SCAN single point (28 atoms, 81 k-points): 1.7 min on 4 vCPUs (Intel Xeon).", "r²SCAN single point (83 atoms, 108 k-points): 55 min on 32 vCPUs (AMD EPYC).", "Together these used 237 vCPU-hours.", "Its runs, timed or not, include those on the perfect crystal, but not any shared ones behind its element's energy."]}}